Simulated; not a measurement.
{"formula": "Sr2SnO4", "space_group": "I4/mmm", "property": "point defect", "of": {"defect": "interstitial H"}, "method": {"name": "r²SCAN supercell at one k-point, searched from several starting structures in PBEsol, corrected for its size, and set against HSE06's band edges", "program": "VASP 6.6.1, with our DFT code for the band edges and the permittivity, and pydefect 0.10.1 for the correction", "known_error": "Hydrogen's levels were 0.07 eV from measured ones on average in eight semiconductors, though in wide gaps it came out deep where a shallow state is also seen; formation energies were 0.5 eV off for Schottky and Frenkel pairs, nearly all in halides, and a like calculation of neutral oxygen vacancies was 0.8 eV off."}, "notes": ["Charges from +1 to −1 were calculated, in a supercell of 63 atoms whose images lie 10.7 Å apart. There, at one mean-value k-point, away from Γ, VASP relaxed twelve defect structures with PBEsol, and then, with r²SCAN, the best at each charge that the defect held. A relaxation stops, often at its first step in the second functional, once it is predicted to gain under 4 meV more in the first or 8 meV in the second, and that gain is counted. One that runs out of steps may have up to 50 meV left. The size correction (after Kumagai and Oba) uses a static permittivity of 12 to 28 by axis.", "Only its likeliest places were calculated, so a lower one may have been missed. Only the nearest neighbours are listed, so longer bonds may be left out. HSE06 often makes so wide a gap too narrow, by a few tenths of an eV or, in the widest, by over 2 eV, so levels may lie further from one edge or both than is given, and one just inside the true gap may be missed. The edges' error also passes into the formation energies of charged states, and of those with a shallow or localised carrier.", "The remaining notes are on the crystal's structure and ground state.", "The gap in r²SCAN is typically 20 to 30% too narrow, by our tests."], "caution": "Some of these results are doubtful; see the notes after them.", "structure": {"cell": {"a": 4.057, "c": 12.622}, "sites": [["Sr", "4e", 0, 0, 0.3537], ["Sn", "2a", 0, 0, 0], ["O", "4c", 0, 0.5, 0], ["O", "4e", 0, 0, 0.1633]], "relaxed_in": "r²SCAN", "starting_structure": "a calculated one from the Materials Project"}, "values": {"host_band_gap_eV": 4.51, "stable_charges": [1, -1], "transition_levels": [{"charges": "+1/-1", "above_valence_band_eV": 3.4, "below_conduction_band_eV": 1.11}], "formation_energy_with_fermi_level_at_valence_band_top_eV": {"+1": -1.76, "-1": 5.04}, "formation_energy_with_fermi_level_in_mid_gap_eV": 0.49, "growth_for_these_energies": {"favours_the_defect": "most", "chemical_potentials_from_elements_at_0_K_eV": {"H": -0.71}, "in_equilibrium_with": ["H₂ gas at 1000 K and 1 bar"]}}, "ground_state": {"method": "r²SCAN", "program": "our DFT code", "energy_above_hull_meV_per_atom": 6, "magnetic_order": "none"}, "notes_on_the_results": {"notes": ["Aligned by the mean electrostatic potential, HSE06's valence-band top lies 0.77 eV below r²SCAN's, and its conduction-band bottom 0.14 eV above r²SCAN's, whose gap is 3.60 eV with the supercell's settings. These values leave out spin–orbit coupling, which hardly changes the ground state's gap. Unless it is said below, a deep level stays put while those edges move, so its depth changes by that edge's shift.", "The level (+1/−1) takes more than one electron at once (negative U), and there the charge 0 lies 0.72 eV higher with its electron self-trapped (and its self-interaction taken out).", "At a charge of +1, it has 1 O at 0.96 Å. At a charge of −1, it has 4 Sr at 2.37 Å and 4 O at 2.70 Å.", "At a charge of −1 at least one starting structure didn't settle, or rearranged the whole cell, and is left out.", "These further numbers aren't settled. The distortion that traps the electron costs 1.72 eV, so that its light would peak at 2.39 eV.", "With the Fermi level at the valence-band top, the formation energy is 2.36 eV at a charge of 0. By these runs that charge is never stable.", "H₂ is taken as no richer than at 1000 K and 1 bar, and all else is at 0 K. Steam and hydrogen's other gaseous compounds are counted only as solids at 0 K, so in a crystal that hydrogen reduces easily the true formation energy is higher. With the Fermi level less than 1.76 eV above the valence-band top its energy is below zero, so it would form until it had pushed the Fermi level back.", "The remaining notes are on the crystal's structure and ground state.", "The crystal lies 6 meV per atom above another structure of this formula, one from the Materials Project in space group P4_2/ncm."]}, "run_times": {"this_property": ["Our DFT code, r²SCAN single point (7 atoms, 100 k-points): 3 s on 4 vCPUs (AMD EPYC).", "Our DFT code, HSE06 single point with band energies (7 atoms, 75 k-points, bands at 2 k-points): 16 s on 16 vCPUs (AMD EPYC).", "Our DFT code, r²SCAN single point with band energies (7 atoms, 243 k-points, bands at 4 k-points): 4 s on 4 vCPUs (AMD EPYC).", "Our DFT code, r²SCAN DFPT Γ-point phonons, permittivity and Born charges with their ground state (7 atoms, 100 k-points, further k-points of its own for the field's response): 16 s on 4 vCPUs (AMD EPYC).", "pydefect, finite-size charge corrections, 15 runs: 2 to 3 s each on 4 vCPUs (AMD EPYC), summing to 36 s.", "Its runs, timed or not, include those on the perfect crystal, and any on an element, but not those behind its hull of competing phases."]}}